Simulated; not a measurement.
{"formula": "Cd4Te3Se", "space_group": "R3m", "property": "Seebeck coefficient against doping and temperature", "of": {"carriers": "holes"}, "method": {"name": "Boltzmann equation at a constant relaxation time, on HSE06's bands with spin–orbit coupling, as our own script fitted them to its levels and r²SCAN's", "program": "The DFT code and BoltzTraP2 26.3.1", "known_error": "In our tests on 16 doped crystals with gaps under 1 eV in r²SCAN, it missed 66 measured coefficients by 20 μV/K in the median, and nine in ten by under 70. Our checks add no k-points between the lines that a note describes, so a value can occasionally be off by several times what they show, above all where many bands cross near an edge, as in a supercell."}, "notes": ["Each mass is that of one parabolic band with as many holes and the same conductivity or Seebeck coefficient.", "The values without an axis are for grains of all orientations side by side.", "While one sign of carrier conducts, the coefficient depends on how the relaxation time changes with energy, and not on its length. The second set of values has scattering in proportion to the density of states, which in doped crystals missed measurements by more, nearly always falling short, and sometimes had the wrong sign.", "Doping only moves the Fermi level in the static crystal's bands, which is crude at 10²¹ per cm³. Phonon drag and polarons are left out, and whether the crystal can be so doped or so heated isn't calculated.", "The remaining notes are on the crystal's structure and ground state.", "Without spin–orbit coupling, a narrow gap in r²SCAN+rVV10 of a compound of Sb, Te, Hg or Tl can be too wide as well as too narrow.", "With spin–orbit coupling a gap in r²SCAN+rVV10 is usually too narrow, so it needn't be nearer the real one than the gap without."], "caution": "Some of these results are doubtful; see the notes after them.", "structure": {"cell": {"a": 4.536, "c": 44.43}, "sites": [["Cd", "3a", 0, 0, 0], ["Cd", "3a", 0, 0, 0.2473], ["Cd", "3a", 0, 0, 0.4948], ["Cd", "3a", 0, 0, 0.7424], ["Te", "3a", 0, 0, 0.184], ["Te", "3a", 0, 0, 0.4315], ["Te", "3a", 0, 0, 0.9364], ["Se", "3a", 0, 0, 0.6829]], "relaxed_in": "r²SCAN+rVV10", "starting_structure": "a calculated one from the Alexandria database"}, "values": {"net_doping_per_cm3": [1e+18, 1e+19, 1e+20, 1e+21], "seebeck_coefficient_microvolt_per_K": {"300 K": [385, 198, 61, 30], "600 K": [487, 293, 132, 60], "900 K": [545, 366, 194, 87]}, "seebeck_coefficient_with_scattering_by_density_of_states_microvolt_per_K": {"300 K": [320, 140, 18, 14], "600 K": [419, 225, 63, 23], "900 K": [343, 282, 108, 32]}, "seebeck_coefficient_by_axis_microvolt_per_K": {"a": {"300 K": [386, 198, 57, 30], "600 K": [483, 288, 125, 59], "900 K": [543, 360, 186, 86]}, "c": {"300 K": [366, 187, 177, 35], "600 K": [586, 398, 238, 65], "900 K": [571, 466, 272, 96]}}, "conductivity_over_relaxation_time_1e18_per_ohm_m_s": {"300 K": [0.076, 0.7, 4.5, 29], "600 K": [0.054, 0.53, 4.1, 28], "900 K": [0.044, 0.43, 3.8, 28]}, "conductivity_over_relaxation_time_by_axis_1e18_per_ohm_m_s": {"a": {"300 K": [0.11, 1.0, 6.5, 38], "600 K": [0.079, 0.76, 5.8, 37], "900 K": [0.062, 0.6, 5.2, 36]}, "c": {"300 K": [0.0063, 0.053, 0.47, 12], "600 K": [0.0061, 0.062, 0.78, 12], "900 K": [0.0087, 0.082, 0.94, 11]}}, "undoped_seebeck_coefficient_microvolt_per_K": {"600 K": -478, "900 K": -348}, "undoped_seebeck_coefficient_with_scattering_by_density_of_states_microvolt_per_K": {"600 K": -763, "900 K": -519}, "undoped_seebeck_coefficient_by_axis_microvolt_per_K": {"a": {"600 K": -352, "900 K": -271}, "c": {"600 K": -813, "900 K": -546}}, "undoped_conductivity_over_relaxation_time_1e18_per_ohm_m_s": {"600 K": 0.00036, "900 K": 0.012}, "undoped_conductivity_over_relaxation_time_by_axis_1e18_per_ohm_m_s": {"a": {"600 K": 0.00039, "900 K": 0.013}, "c": {"600 K": 0.0003, "900 K": 0.01}}, "undoped_carriers_of_each_sign_per_cm3": {"600 K": 1400000000000000.0, "900 K": 5.3e+16}, "fermi_level_below_the_valence_band_top_eV": {"300 K": [-0.05, 0.01, 0.14, 0.44], "600 K": [-0.17, -0.05, 0.11, 0.43], "900 K": [-0.32, -0.14, 0.07, 0.41]}, "conductivity_mass_in_electron_masses": {"300 K": [0.37, 0.4, 0.63, 0.97], "600 K": [0.52, 0.54, 0.68, 0.99], "900 K": [0.65, 0.66, 0.75, 1.0]}, "seebeck_mass_in_electron_masses": {"300 K": [0.43, 0.44, 0.45, 1.0], "600 K": [0.47, 0.48, 0.55, 1.0], "900 K": [0.57, 0.58, 0.65, 1.0]}, "highest_power_factor_over_relaxation_time_1e10_W_per_m_K2_s": {"300 K": 3.2, "600 K": 11, "900 K": 21}, "doping_at_that_power_factor_per_cm3": {"300 K": 7e+20, "600 K": 7e+20, "900 K": 9e+20}, "seebeck_coefficient_at_that_power_factor_microvolt_per_K": {"300 K": 40, "600 K": 72, "900 K": 94}, "with_a_coefficient_of_at_least_100_microvolt_per_K": {"highest_power_factor_over_relaxation_time_1e10_W_per_m_K2_s": {"300 K": 2.9, "600 K": 8.5, "900 K": 21}, "doping_at_that_power_factor_per_cm3": {"300 K": 2e+19, "600 K": 2e+20, "900 K": 7e+20}, "seebeck_coefficient_at_that_power_factor_microvolt_per_K": {"300 K": 161, "600 K": 101, "900 K": 101}}, "gap_of_these_bands_eV": 0.91}, "ground_state": {"method": "r²SCAN+rVV10", "program": "dft", "energy_above_hull_meV_per_atom": 14, "magnetic_order": "none"}, "notes_on_the_results": {"notes": ["The bands are r²SCAN's, corrected by a fit to HSE06's own levels at 34 k-points. Near the edges the fit misses a point that is left out of it by about 1 meV, on average.", "The bands have a gap of 0.91 eV, against a gap of 0.56 eV in r²SCAN with spin–orbit coupling.", "The sums count the calculated bands' states within 1.2 eV of the band edges, with BoltzTraP2's limit on the Fermi function's argument (fd._FD_XMAX) set to 60. For the second set, our script finds the mean squared velocity at each energy in bins of 0.005 meV, on up to eight randomly shifted k-meshes.", "BoltzTraP2 interpolated the bands from 233 k-points that symmetry leaves distinct, and misses further points near the edges by about 1 meV. The crystal's lattice planes lie up to 14.8 Å apart, so each k-point near a band edge was put on a line of 16 across the zone, at right angles to those planes. As a check, the sums were repeated with lines of half as many, and with a Fourier series that is smoother from one line to the next, each time with other random shifts. That changes the given tables of Seebeck coefficients and conductivities by 4% or less, with a coefficient's size taken as at least 86 μV/K and at most 500.", "The undoped crystal's own electrons and holes change the coefficient by 10 μV/K or more up to 10¹⁸ per cm³ at 900 K, and the second set's often at heavier doping and lower temperature too. Those values hang on the gap, and on giving electrons and holes the same relaxation time.", "The undoped values hang on the gap, and the coefficient above all on the assumption that electrons and holes have the same relaxation time. At 600 and 900 K they hold only for a perfect crystal, since a real one's defects can outnumber so few carriers. At 300 K so few carriers cross the gap that they aren't given.", "The highest power factor is sought among the dopings of 10¹⁷ to 10²¹ per cm³ that give the coefficient the carriers' own sign, and leave the Fermi level within 0.5 eV of the gap. At 300, 600 and 900 K its coefficient is under 100 μV/K in size, so the carriers' own conduction of heat would leave a poor thermoelectric.", "The remaining notes are on the crystal's structure and ground state.", "Another structure of this formula, one from the Materials Project in space group Pmm2, lies 6 meV per atom below the crystal."]}, "run_times": {"this_property": ["r²SCAN single point, 2 runs (8 atoms): 11 s (49 k-points) and 16 s (128 k-points) on 4 vCPUs (AMD EPYC).", "r²SCAN single point with band energies, 2 runs (8 atoms, 100 k-points): 12 s (bands at 3 k-points) and 24 s (bands at 59 k-points) on 4 vCPUs (AMD EPYC).", "r²SCAN+SOC single point with band energies, 7 runs (8 atoms, 100 k-points): from 15 s (bands at 4 k-points) to 3.5 min (bands at 82 k-points) on 16 vCPUs, summing to 7.9 min.", "Gaussian-process model of a hybrid's correction to the bands, 3 runs: 1 s each on 4 vCPUs (Intel Xeon), summing to 3 s.", "HSE06+SOC single point with band energies, 2 runs (8 atoms, 16 k-points, light settings): 5.2 min (bands at 12 k-points) and 11 min (bands at 18 k-points) on 16 vCPUs (AMD EPYC).", "BoltzTraP2, band interpolation and Boltzmann transport, 3 runs (8 atoms, 16 bands): from 12 s (233 irreducible k-points) to 19 s (165 irreducible k-points) on 4 vCPUs (AMD EPYC), summing to 47 s.", "Together these used 6.5 vCPU-hours."]}}